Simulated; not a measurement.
{"material": "amorphous Al₅₄Hf₂₅La₂₁ oxide", "family": "amorphous high-κ oxides", "design": {"base": "Al", "second": "Hf", "second_percent": 25, "third": "La", "third_percent": 21, "fourth": null, "fourth_percent": 0, "nitrogen": 0}, "nominal_atomic_percent": {"Al": 20.57, "Hf": 9.52, "La": 8.0, "O": 61.9}, "method": "One cell of this glass, which learned potentials quenched from the melt and DFT then relaxed. One cell's values scatter about the glass's. Springs kept the hot anions from pairing. So fast a quench leaves more disorder than a real glass has, and the composition may really crystallise or unmix. VASP then calculated the cells in r²SCAN+rVV10 at one k-point, without spin. A cell counts as relaxed if no force is over 0.15 eV/Å. A learned potential proposes how the ions follow a strain or a field, and directions in which it slides are pinned. That can leave one cell's modulus a fifth too high. The moduli are Voigt's averages, an upper bound. Neighbours are counted within 1.32 times the cation's usual distance to its three nearest anions, and their means are over the cations. The mean bond length averages each kind of bond's median. The formation energy is from the elements' crystals and molecules, whose runs had their own cutoff and k-meshes, with no correction. The electrons' responses are plain r²SCAN's. The spectrum is of independent electrons on a finer mesh, with the empty bands raised by HSE06's shift. Tauc's line is fitted where α is 30,000 to 200,000 per cm, and no gap is given where it ends well below the cells' lowest transitions. The index is at 633 nm, from ε∞ in a finite field, with that spectrum's dispersion.", "check_against_measurements": {"summary": "Against measurements on dense films and bulk glasses of oxides and oxynitrides, this method's mean error, and its root-mean-square error in a change, were: density 1% low and 5% (45 cases); Young's modulus 18% low and 21% (29 cases); index 1% high and 3% (34 cases); dielectric constant κ 3% low and 37% (76 cases); Tauc gap 13% low and 23% (31 cases, and 1 with no value). Over amorphous materials of all sorts, they were 1% high and 2% for 50 bond lengths, and 1% high and 13% for 53 coordination numbers. No formation energy or thermal conductivity was compared.", "properties": {"density": {"bar": "met", "least_change_taken_as_resolved": "12%"}, "Young's modulus": {"bar": "missed, with an error in a change of 21% (23% among films), against a bar of 11% and 64% for predicting no change", "least_change_taken_as_resolved": "26%"}, "refractive index": {"bar": "missed, with an error in a change of 4.1% among films, against a bar of 3.5% and 19% for predicting no change", "least_change_taken_as_resolved": "7%"}, "dielectric constant κ": {"bar": "missed, with an error in a change of 37% (45% among films), against a bar of 15% and 90% for predicting no change", "least_change_taken_as_resolved": "57%"}, "Tauc gap": {"bar": "missed, with an error in a change of 23%, against a bar of 9% and 39% for predicting no change", "least_change_taken_as_resolved": "26%"}, "mean bond length": {"bar": "missed, with an error in a change of 2.7% among films, against a bar of 2% and 22% for predicting no change", "least_change_taken_as_resolved": "4%"}, "mean coordination number": {"bar": "missed, with an error in a change of 13% (15% among films), against a bar of 10% and 69% for predicting no change", "least_change_taken_as_resolved": "17%"}}}, "atoms_in_the_cell": {"Al": 20, "Hf": 9, "La": 8, "O": 60}, "density_g_per_cm3": 5.759, "youngs_modulus_gpa": 128.824, "mean_coordination": 5.703, "mean_bond_length_angstrom": 2.118, "formation_energy_ev_per_atom": -3.456, "bulk_modulus_gpa": 117.417, "shear_modulus_gpa": 48.903, "failures": [], "structure_from_the_learned_potential": {"cubic_cell_side_angstrom": 10.683, "positions_angstrom": {"Al": [[9.136, 2.226, 5.893], [7.547, 1.819, 3.419], [8.186, 10.03, 1.438], [2.147, 3.446, 9.895], [10.06, 1.322, 3.09], [6.917, 4.634, 4.563], [6.084, 4.566, 2.165], [5.542, 7.182, 0.796], [3.319, 9.127, 1.982], [9.319, 5.739, 5.021], [8.433, 2.475, 0.87], [5.613, 8.975, 6.461], [2.006, 6.387, 9.285], [6.767, 3.622, 9.787], [0.654, 7.856, 1.071], [7.767, 8.42, 10.177], [7.918, 4.219, 7.13], [4.416, 1.931, 9.323], [10.007, 2.47, 9.149], [8.568, 6.519, 1.849]], "Hf": [[7.542, 0.61, 8.566], [3.803, 6.475, 4.422], [10.279, 9.523, 8.664], [9.317, 5.702, 9.176], [2.063, 8.67, 6.746], [5.855, 9.602, 3.82], [1.704, 1.181, 7.025], [8.309, 8.014, 6.669], [3.242, 5.443, 1.239]], "La": [[4.887, 1.385, 1.642], [0.204, 8.808, 4.106], [1.144, 0.541, 0.68], [4.238, 9.597, 9.156], [5.109, 2.038, 6.2], [4.954, 5.752, 8.005], [0.252, 4.418, 2.515], [1.396, 4.44, 6.629]], "O": [[7.094, 9.218, 5.416], [10.149, 2.399, 0.245], [9.267, 5.468, 0.451], [9.743, 10.458, 2.268], [2.773, 4.793, 8.938], [8.476, 8.156, 1.078], [1.561, 10.139, 8.356], [1.877, 6.851, 0.282], [2.102, 7.693, 5.009], [5.989, 10.579, 7.499], [5.512, 5.475, 3.783], [0.195, 9.038, 10.52], [7.765, 2.125, 7.063], [4.496, 3.923, 1.683], [1.465, 10.374, 5.705], [2.856, 2.559, 6.069], [4.205, 7.58, 1.938], [3.643, 1.155, 8.005], [1.583, 8.959, 2.147], [0.476, 6.018, 8.573], [5.629, 0.879, 10.03], [6.638, 9.437, 2.104], [8.576, 3.877, 5.396], [6.966, 3.614, 0.842], [0.139, 2.252, 6.26], [8.482, 9.79, 7.605], [6.765, 6.166, 1.528], [3.204, 2.186, 10.545], [0.983, 1.738, 2.662], [10.391, 6.951, 2.285], [2.903, 7.529, 8.337], [6.334, 7.63, 7.337], [9.858, 0.813, 8.617], [1.13, 2.583, 8.762], [6.589, 3.298, 3.438], [9.082, 2.748, 2.575], [0.246, 5.137, 4.78], [8.768, 7.667, 8.946], [6.289, 4.364, 6.257], [8.307, 5.532, 3.515], [6.127, 0.922, 4.152], [8.925, 1.18, 4.484], [7.494, 1.11, 1.711], [9.516, 3.884, 8.163], [8.67, 5.927, 6.772], [8.003, 2.335, 9.716], [2.537, 5.604, 3.072], [7.312, 4.957, 8.791], [3.534, 5.522, 6.104], [3.378, 10.205, 0.579], [4.617, 6.025, 10.508], [10.637, 8.394, 7.02], [4.071, 10.26, 3.088], [4.929, 8.108, 4.848], [5.333, 3.304, 8.804], [6.047, 8.257, 10.197], [1.726, 4.229, 0.713], [3.928, 9.364, 6.811], [9.192, 7.551, 4.9], [8.157, 10.147, 10.263]]}}, "structure_relaxed_by_dft": {"cubic_cell_side_angstrom": 10.674, "positions_angstrom": {"Al": [[9.127, 2.232, 5.891], [7.547, 1.822, 3.417], [8.188, 10.019, 1.423], [2.152, 3.433, 9.892], [10.066, 1.323, 3.094], [6.904, 4.64, 4.567], [6.091, 4.564, 2.164], [5.545, 7.19, 0.795], [3.325, 9.128, 1.981], [9.313, 5.735, 5.014], [8.436, 2.481, 0.87], [5.592, 8.973, 6.444], [2.0, 6.373, 9.285], [6.762, 3.62, 9.778], [0.658, 7.839, 1.078], [7.756, 8.409, 10.155], [7.905, 4.216, 7.124], [4.423, 1.921, 9.298], [9.99, 2.471, 9.137], [8.558, 6.514, 1.847]], "Hf": [[7.518, 0.623, 8.553], [3.786, 6.469, 4.439], [10.237, 9.511, 8.675], [9.311, 5.701, 9.157], [2.034, 8.648, 6.775], [5.862, 9.59, 3.802], [1.685, 1.166, 7.04], [8.297, 8.016, 6.656], [3.26, 5.427, 1.25]], "La": [[4.904, 1.393, 1.628], [0.221, 8.815, 4.112], [1.144, 0.527, 0.669], [4.227, 9.581, 9.134], [5.085, 2.059, 6.178], [4.961, 5.757, 8.025], [0.247, 4.427, 2.496], [1.389, 4.42, 6.622]], "O": [[7.09, 9.193, 5.397], [10.147, 2.389, 0.247], [9.263, 5.456, 0.443], [9.739, 10.448, 2.265], [2.772, 4.785, 8.943], [8.461, 8.145, 1.068], [1.546, 10.127, 8.375], [1.871, 6.824, 0.295], [2.088, 7.672, 5.04], [5.968, 10.589, 7.451], [5.497, 5.477, 3.775], [0.19, 9.014, 10.521], [7.75, 2.145, 7.061], [4.501, 3.9, 1.695], [1.428, 10.346, 5.722], [2.84, 2.547, 6.061], [4.202, 7.581, 1.926], [3.614, 1.153, 7.999], [1.592, 8.941, 2.146], [0.479, 6.02, 8.55], [5.662, 0.88, 9.983], [6.626, 9.432, 2.071], [8.561, 3.881, 5.388], [6.965, 3.607, 0.843], [0.138, 2.252, 6.265], [8.444, 9.777, 7.611], [6.759, 6.162, 1.523], [3.22, 2.177, 10.53], [1.001, 1.718, 2.66], [10.375, 6.943, 2.286], [2.903, 7.524, 8.35], [6.314, 7.634, 7.337], [9.845, 0.818, 8.592], [1.128, 2.569, 8.766], [6.589, 3.299, 3.441], [9.081, 2.745, 2.578], [0.244, 5.109, 4.772], [8.756, 7.654, 8.931], [6.276, 4.372, 6.258], [8.295, 5.54, 3.507], [6.134, 0.917, 4.143], [8.923, 1.181, 4.484], [7.501, 1.111, 1.701], [9.521, 3.886, 8.142], [8.652, 5.924, 6.76], [8.013, 2.346, 9.704], [2.544, 5.612, 3.075], [7.315, 4.956, 8.787], [3.536, 5.509, 6.12], [3.38, 10.2, 0.573], [4.628, 6.015, 10.506], [10.599, 8.389, 7.03], [4.076, 10.263, 3.085], [4.905, 8.116, 4.837], [5.339, 3.297, 8.784], [6.034, 8.255, 10.17], [1.741, 4.218, 0.715], [3.901, 9.354, 6.8], [9.207, 7.543, 4.896], [8.174, 10.132, 10.234]]}}, "run_times": ["melt and quench on the learned potential PET-MAD-S 1.6 (with VASP's single points, to correct its pressure), 6 runs (97 to 100 atoms): 6,725 to 9,910 s each on 4 vCPUs (AMD EPYC).", "r²SCAN+rVV10 relaxation in VASP, 6 runs (97 to 100 atoms): 473 to 850 s each on 16 vCPUs (AMD EPYC, Intel Xeon).", "r²SCAN response to a field in VASP, 4 runs (97 to 100 atoms): 1,318 to 2,296 s each on 16 vCPUs (AMD EPYC, Intel Xeon).", "r²SCAN+rVV10 force constants in VASP, 4 runs (97 to 100 atoms): 738 to 1,584 s each on 16 vCPUs (AMD EPYC).", "r²SCAN+rVV10 elastic constants in VASP, 6 runs (97 to 100 atoms): 1,254 to 2,341 s each on 16 vCPUs (AMD EPYC, Intel Xeon).", "HSE06 levels in VASP, 4 runs (97 to 100 atoms): 268 to 291 s each on 16 vCPUs (AMD EPYC, Intel Xeon).", "r²SCAN optical spectrum in VASP, 4 runs (97 to 100 atoms): 588 to 1,037 s each on 16 vCPUs (AMD EPYC)."]}